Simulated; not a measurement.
{"formula": "ScInF4", "space_group": "C2/c", "property": "Seebeck coefficient against doping and temperature", "of": {"carriers": "electrons"}, "method": {"name": "Boltzmann equation at a constant relaxation time, on HSE06's bands with spin–orbit coupling, as our own script fitted them to its levels and r²SCAN's", "program": "The DFT code and BoltzTraP2 26.3.1", "known_error": "In our only tests with gaps over 1 eV in r²SCAN, on three oxides and TiCoSb, whose gaps reach 2.2 eV, it fell short of all 14 measured coefficients, typically by a third."}, "notes": ["BoltzTraP2 interpolated the bands from 543 k-points that symmetry leaves distinct, and misses further points near the edges by about 2 meV.", "Each mass is that of one parabolic band with as many electrons and the same conductivity or Seebeck coefficient.", "The values without an axis are for grains of all orientations side by side. In so low a symmetry the axes are the conductivity's principal ones, which are found anew at each doping and temperature.", "While one sign of carrier conducts, the coefficient depends on how the relaxation time changes with energy, and not on its length. The second set of values has scattering in proportion to the density of states, which in doped crystals missed measurements by more, nearly always falling short, and sometimes had the wrong sign.", "The highest power factor is sought among the dopings of 10¹⁷ to 10²¹ per cm³ that give the coefficient the carriers' own sign, and leave the Fermi level within 0.5 eV of the gap.", "Doping only moves the Fermi level in the static crystal's bands, which is crude at 10²¹ per cm³. Phonon drag and polarons are left out, and whether the crystal can be so doped or so heated isn't calculated.", "The remaining notes are on the crystal's structure and ground state.", "The gap of a halide in r²SCAN is typically 25 to 35% too narrow, by our tests."], "caution": "Some of these results are doubtful; see the notes after them.", "values": {"seebeck_coefficient_microvolt_per_K": null}, "structure": {"cell": {"a": 13.426, "b": 5.235, "c": 5.733, "beta": 106.05}, "sites": [["Sc", "4c", 0.25, 0.25, 0], ["In", "4e", 0, 0.2521, 0.25], ["F", "8f", 0.1078, 0.1024, 0.9403], ["F", "8f", 0.2084, 0.4564, 0.6865]], "relaxed_in": "r²SCAN", "starting_structure": "a calculated one from the Alexandria database"}, "ground_state": {"method": "r²SCAN", "program": "dft", "energy_above_hull_meV_per_atom": 16, "magnetic_order": "none"}, "notes_on_the_results": {"notes": ["The fit to HSE06's levels misses by more than our check allows. So the figures are only a guide, and aren't counted as this crystal's values.", "The bands are r²SCAN's, corrected by a fit to HSE06's own levels at 66 k-points. Near the edges the fit misses a point that is left out of it by about 44 meV, on average.", "The bands have a gap of 3.66 eV, against a gap of 2.97 eV in r²SCAN with spin–orbit coupling.", "Within 0.3 eV of their bottom, the conduction bands have minima at the zone-boundary point k = (1, 0, 0) (one valley), at a point near k = (0.43, 0.54, −0.42) (4 valleys), at Γ (one valley, 0.21 eV higher) and at a point near k = (0.17, 0.28, 0.14) (4 valleys, 0.29 eV higher). Here k is in the reciprocal axes of the conventional cell. Near the conduction band's bottom the fit misses one of HSE06's own levels by 216 meV, so a valley there may be only the fit's, and the electrons' masses and coefficients may be well off. Valleys with a barrier of under 15 meV between them count as one."]}, "run_times": {"this_property": ["r²SCAN+SOC single point with band energies, 8 runs (12 atoms, 48 k-points): from 7 s (bands at 12 k-points) to 34 s (bands at 68 k-points) on 16 vCPUs, summing to 2.4 min.", "Gaussian-process model of a hybrid's correction to the bands, 5 runs: 2 to 5 s each on 4 vCPUs (Intel Xeon), summing to 16 s.", "HSE06+SOC single point with band energies, 4 runs (12 atoms, 30 k-points, light settings): from 57 s (bands at 18 k-points) to 2.7 min (bands at 12 k-points) on 16 vCPUs, summing to 7.0 min.", "BoltzTraP2, band interpolation and Boltzmann transport (12 atoms, 10 bands, 543 irreducible k-points): 9 s on 4 vCPUs (Intel Xeon).", "BoltzTraP2, band interpolation and search for valleys (12 atoms, 10 bands, 543 irreducible k-points): 5 s on 4 vCPUs (Intel Xeon).", "Together these used 2.5 vCPU-hours."]}}